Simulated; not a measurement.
{"series": "Ions by the loss of NMe2 from SiMeₙ(NMe2)2, in the gas", "what_changes": "the number of Me ligands, n", "about": "These values are gathered from the members' own records, and the series may have further members that aren't given here. A pair of members is compared in the methods that have both. The methods disagree on it if two put it in opposite orders, each by more than any stated margin, and it's otherwise too close to tell if one is within that margin. Signs are counted likewise. A percentage is null where the mean size is within the margin. Agreement between methods doesn't show that they're right.", "quantities": [{"quantity": "the threshold at 0 K of dissociative attachment, with the electron on what is lost, in eV", "methods_and_checks": ["A threshold is the least energy that an electron has to bring for the parts at rest, with no barrier or resonance calculated, and a negative one means that the step gives out energy. Single points in PySCF, in a triple-zeta basis with diffuse functions (quadruple zeta for CCSD(T)), on ωB97X-D3(BJ) structures, with a shared spin–orbit shift and, unless the value is vertical, zero-point energy. A member may never have been made. Each ion has the lowest form that any start reached. Other isomers weren't searched for, and may lie lower. Thresholds of attachment aren't checked against measurements."], "members": [{"member": "e⁻ + Si(NMe2)2 → Si(NMe2) + NMe2⁻", "ωB97M-V": 3.13, "PBE0-D3(BJ)": 2.98, "r²SCAN-D4": 2.86, "B2GP-PLYP-D3(BJ)": 3.06, "CCSD(T)": 3.07}, {"member": "e⁻ + SiMe(NMe2)2 → SiMe(NMe2) + NMe2⁻", "ωB97M-V": 1.63, "PBE0-D3(BJ)": 1.88, "r²SCAN-D4": 1.86, "B2GP-PLYP-D3(BJ)": 1.8, "CCSD(T)": 1.71}, {"member": "e⁻ + SiMe2(NMe2)2 → SiMe2(NMe2) + NMe2⁻", "ωB97M-V": 3.7, "PBE0-D3(BJ)": 3.48, "r²SCAN-D4": 3.32, "B2GP-PLYP-D3(BJ)": 3.62, "CCSD(T)": 3.65}], "agreement": {"margin": 0.05, "all methods": {"on_each_member's_sign": {"agree": 3, "disagree": 0}, "on_each_pair's_order": {"agree": 3, "disagree": 0}}, "PBE0-D3(BJ) against ωB97M-V": {"on_each_member's_sign": {"agree": 3, "disagree": 0}, "on_each_pair's_order": {"agree": 3, "disagree": 0}, "mean_difference": -0.04, "mean_absolute_difference_as_percent_of_the_mean_size": 7.3, "mean_absolute_difference_in_changes_between_members_as_percent_of_their_mean_size": 22.7}, "r²SCAN-D4 against ωB97M-V": {"on_each_member's_sign": {"agree": 3, "disagree": 0}, "on_each_pair's_order": {"agree": 3, "disagree": 0}, "mean_difference": -0.14, "mean_absolute_difference_as_percent_of_the_mean_size": 10.4, "mean_absolute_difference_in_changes_between_members_as_percent_of_their_mean_size": 29.5}, "B2GP-PLYP-D3(BJ) against ωB97M-V": {"on_each_member's_sign": {"agree": 3, "disagree": 0}, "on_each_pair's_order": {"agree": 3, "disagree": 0}, "mean_difference": 0.00667, "mean_absolute_difference_as_percent_of_the_mean_size": 3.8, "mean_absolute_difference_in_changes_between_members_as_percent_of_their_mean_size": 12.1}, "CCSD(T) against ωB97M-V": {"on_each_member's_sign": {"agree": 3, "disagree": 0}, "on_each_pair's_order": {"agree": 3, "disagree": 0}, "mean_difference": -0.01, "mean_absolute_difference_as_percent_of_the_mean_size": 2.2, "mean_absolute_difference_in_changes_between_members_as_percent_of_their_mean_size": 6.8}}}, {"quantity": "the threshold at 0 K of dissociative ionisation, in eV", "methods_and_checks": ["A threshold is the least energy that an electron has to bring for the parts at rest, with no barrier or resonance calculated, and a negative one means that the step gives out energy. Single points in PySCF, in a triple-zeta basis with diffuse functions (quadruple zeta for CCSD(T)), on ωB97X-D3(BJ) structures, with a shared spin–orbit shift and, unless the value is vertical, zero-point energy. A member may never have been made. Each ion has the lowest form that any start reached. Other isomers weren't searched for, and may lie lower. The check that follows covers only the members that are marked as within it. On 16 measured thresholds of dissociative ionisation (of halomethanes, three hydrides and three carbonyls), ωB97M-V is off by a mean of 0.25 eV (2.1%), which passes the limit of 3% that was set beforehand, as do its trends."], "members": [{"member": "e⁻ + Si(NMe2)2 → Si(NMe2)⁺ + NMe2 + 2 e⁻", "ωB97M-V": 9.83, "PBE0-D3(BJ)": 9.91, "r²SCAN-D4": 9.84, "B2GP-PLYP-D3(BJ)": 9.87, "CCSD(T)": 9.99}, {"member": "e⁻ + SiMe2(NMe2)2 → SiMe2(NMe2)⁺ + NMe2 + 2 e⁻", "ωB97M-V": 9.48, "PBE0-D3(BJ)": 9.36, "r²SCAN-D4": 9.24, "B2GP-PLYP-D3(BJ)": 9.45, "CCSD(T)": 9.59}], "agreement": {"margin": 0.05, "all methods": {"on_each_member's_sign": {"agree": 2, "disagree": 0}, "on_each_pair's_order": {"agree": 1, "disagree": 0}}, "PBE0-D3(BJ) against ωB97M-V": {"on_each_member's_sign": {"agree": 2, "disagree": 0}, "on_each_pair's_order": {"agree": 1, "disagree": 0}, "mean_difference": -0.02, "mean_absolute_difference_as_percent_of_the_mean_size": 1.0, "mean_absolute_difference_in_changes_between_members_as_percent_of_their_mean_size": 57.1}, "r²SCAN-D4 against ωB97M-V": {"on_each_member's_sign": {"agree": 2, "disagree": 0}, "on_each_pair's_order": {"agree": 1, "disagree": 0}, "mean_difference": -0.115, "mean_absolute_difference_as_percent_of_the_mean_size": 1.3, "mean_absolute_difference_in_changes_between_members_as_percent_of_their_mean_size": 71.4}, "B2GP-PLYP-D3(BJ) against ωB97M-V": {"on_each_member's_sign": {"agree": 2, "disagree": 0}, "on_each_pair's_order": {"agree": 1, "disagree": 0}, "mean_difference": 0.005, "mean_absolute_difference_as_percent_of_the_mean_size": 0.4, "mean_absolute_difference_in_changes_between_members_as_percent_of_their_mean_size": 20.0}, "CCSD(T) against ωB97M-V": {"on_each_member's_sign": {"agree": 2, "disagree": 0}, "on_each_pair's_order": {"agree": 1, "disagree": 0}, "mean_difference": 0.135, "mean_absolute_difference_as_percent_of_the_mean_size": 1.4, "mean_absolute_difference_in_changes_between_members_as_percent_of_their_mean_size": 14.3}}}, {"quantity": "the threshold at 0 K of dissociative attachment, with the electron on what remains, in eV", "methods_and_checks": ["A threshold is the least energy that an electron has to bring for the parts at rest, with no barrier or resonance calculated, and a negative one means that the step gives out energy. Single points in PySCF, in a triple-zeta basis with diffuse functions (quadruple zeta for CCSD(T)), on ωB97X-D3(BJ) structures, with a shared spin–orbit shift and, unless the value is vertical, zero-point energy. A member may never have been made. Each ion has the lowest form that any start reached. Other isomers weren't searched for, and may lie lower. Thresholds of attachment aren't checked against measurements."], "members": [{"member": "e⁻ + Si(NMe2)2 → Si(NMe2)⁻ + NMe2", "note": "The singlet of Si(NMe2)⁻ lies too close to its triplet to be sure of its spin.", "ωB97M-V": 3.54, "PBE0-D3(BJ)": 3.14, "r²SCAN-D4": 2.96, "B2GP-PLYP-D3(BJ)": 3.45, "CCSD(T)": 3.45}, {"member": "e⁻ + SiMe2(NMe2)2 → SiMe2(NMe2)⁻ + NMe2", "ωB97M-V": 3.26, "PBE0-D3(BJ)": 3.18, "r²SCAN-D4": 3.06, "B2GP-PLYP-D3(BJ)": 3.34, "CCSD(T)": 3.27}], "agreement": {"margin": 0.05, "all methods": {"on_each_member's_sign": {"agree": 2, "disagree": 0}, "on_each_pair's_order": {"agree": 0, "disagree": 1}}, "PBE0-D3(BJ) against ωB97M-V": {"on_each_member's_sign": {"agree": 2, "disagree": 0}, "on_each_pair's_order": {"agree": 0, "disagree": 0, "too_close_to_tell": 1}, "mean_difference": -0.24, "mean_absolute_difference_as_percent_of_the_mean_size": 7.1, "mean_absolute_difference_in_changes_between_members_as_percent_of_their_mean_size": 114.3}, "r²SCAN-D4 against ωB97M-V": {"on_each_member's_sign": {"agree": 2, "disagree": 0}, "on_each_pair's_order": {"agree": 0, "disagree": 1}, "mean_difference": -0.39, "mean_absolute_difference_as_percent_of_the_mean_size": 11.5, "mean_absolute_difference_in_changes_between_members_as_percent_of_their_mean_size": 135.7}, "B2GP-PLYP-D3(BJ) against ωB97M-V": {"on_each_member's_sign": {"agree": 2, "disagree": 0}, "on_each_pair's_order": {"agree": 1, "disagree": 0}, "mean_difference": -0.005, "mean_absolute_difference_as_percent_of_the_mean_size": 2.5, "mean_absolute_difference_in_changes_between_members_as_percent_of_their_mean_size": 60.7}, "CCSD(T) against ωB97M-V": {"on_each_member's_sign": {"agree": 2, "disagree": 0}, "on_each_pair's_order": {"agree": 1, "disagree": 0}, "mean_difference": -0.04, "mean_absolute_difference_as_percent_of_the_mean_size": 1.5, "mean_absolute_difference_in_changes_between_members_as_percent_of_their_mean_size": 35.7}}}]}